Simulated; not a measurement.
{"material": "amorphous SiO₂/largely crystalline HfO₂ with an oxide layer of 75% Al and 25% Ac", "family": "dipole layers between amorphous silica and largely crystalline hafnia", "design": {"dopant": "Ac", "codopant": "Al", "share": 75}, "added_cations_1e14_per_cm2": {"Ac": 1.81, "Al": 5.44}, "method": "Learned potentials made this structure. NEP89 quenched the two films, and PET-MAD relaxed them, and then, with every mass set to 25 u, melted the middle of the stack at 5000 K, held it at 3200 K for 4.5 ps, cooled it to 1400 K in 9 ps and then to 100 K, and relaxed it. r²SCAN at 500 eV (PAW, Γ point, dipole correction) then relaxed it for up to 12 steps, towards 0.12 eV/Å. Atoms tagged 0 stayed where the potentials put them, and those tagged 2 moved as one body. The undoped stacks' and crystalline oxides' values were calculated beforehand in the DFT code, with the same PAW files. A threshold shift is the vacuum step of a blank, which is the same stack with a layer of HfO₂, less this stack's.", "check_against_measurements": "This method missed its check: for six elements, differences between mean shifts were 0.32 V off, where 0.25 was allowed and predicting no change gives 0.44. That supports a large change's direction, and not its size. The other quantities are unchecked. No measured shift was compared for Ac. Measured with Al alone, in other stacks: +40 mV for each 10¹⁴/cm² (Suarez-Segovia et al., IEEE Electron Device Letters), and +0.12 V for 0.56 nm of its oxide (Zheng et al., IEEE Transactions on Electron Devices, 2022).", "limits": "There is no silicon channel, gate metal or fixed charge, and the layer was put at the interface by hand. The potentials have no explicit long-range electrostatics. PET-MAD's energies favour large dipoles more than r²SCAN's do, so it probably exaggerates differences between layers. The slab's free faces can set its gap. The melt's height is fixed by an assumed volume for each oxide, which the added thickness mostly repeats.", "note": "This is one small glass. Its step scatters from glass to glass by 0.6 to 1.2 V, depending on the layer, so only the mean of many is a prediction. A state's shares are as the DFT code divides it among the atoms, and another division would give other shares.", "zero_of_the_shifts": "The blank only adds HfO₂ to HfO₂, which should shift nothing, yet its vacuum step lies 0.26 ± 0.05 V from that of the stack with no layer, for an unknown cause. So the zero of these shifts is unsure by about that much, and those from the blank were mostly more negative than the measured ones. This layer's mean shift is negative from the blank and positive from the stack with no layer, so the calculation doesn't show which way it moves a threshold.", "threshold_shift_of_all_cells_V": {"mean": -0.082, "standard_error": 0.082, "cells": 128, "mean_from_the_stack_with_no_layer": 0.183}, "r2SCAN": {"vacuum_step_hafnia_less_silica_eV": -3.086, "slab_gap_eV": 2.786, "highest_filled_state_shares": {"Si": 0.03, "O": 0.95, "Hf": 0.0, "Ac": 0.01, "Al": 0.0}, "lowest_empty_state_shares": {"Si": 0.0, "O": 0.4, "Hf": 0.59, "Ac": 0.0, "Al": 0.0}, "threshold_shift_V": 1.485, "largest_force_left_eV_per_angstrom": 0.118, "dopants": {"Ac": {"effective_coordination_number": 5.74, "oxygen_bond_angstrom": 2.501, "share_of_its_oxygens_on_Si": 0.46, "share_of_its_oxygens_on_Hf": 0.54}, "Al": {"effective_coordination_number": 4.06, "oxygen_bond_angstrom": 1.791, "share_of_its_oxygens_on_Si": 0.3, "share_of_its_oxygens_on_Hf": 0.6}}, "Si_O_Si_bridges": 42, "oxygens_on_one_Si": 12, "O_O_bonds": 0}, "structure_from_the_learned_potentials": {"cell_angstrom": [10.5, 10.5, 29.0], "elements": "Si Si Si Si O Si O O O O O O O O Si O Si O O O O Si Si O Si O Si Si O Si O Si O O Si O O Si Si O Si O O O Si O Si O O O O O O O O Si O O O Si O O O O O O Si O O O Si O O O O Hf Hf Hf O O Hf O Hf O Hf O O Hf O O Hf Hf O O Hf Hf O O Hf Hf O O O O Hf O O Hf O Hf O O Hf O O O O O O O Hf O O O O Hf Hf O O O O O Hf Hf O O O O O O O O Hf Hf O O O O O O Ac O Ac Al O O Al Al Al Al O Al O O", "tags": "10110101010010101001100110010000001010010001110011011111001011010101111012222222211112211112212111111122111221212121221211121121221112221212222211111111111111111111", "positions_angstrom": [[7.12, 1.038, 13.259], [0.029, 0.477, 6.366], [4.857, 2.538, 14.754], [2.633, 2.315, 10.004], [0.359, 4.674, 5.727], [8.791, 2.902, 11.567], [9.82, 3.483, 7.749], [6.861, 10.346, 12.17], [0.684, 6.24, 7.937], [7.14, 8.188, 10.886], [0.181, 1.954, 5.715], [3.672, 9.9, 8.019], [10.148, 7.759, 10.034], [10.15, 7.222, 5.738], [4.218, 3.971, 9.605], [7.643, 7.976, 5.816], [10.25, 6.292, 9.244], [6.54, 6.491, 7.614], [8.519, 3.264, 5.446], [5.709, 10.263, 9.798], [4.34, 7.201, 12.157], [5.299, 6.483, 8.626], [2.772, 0.63, 7.417], [10.164, 5.753, 17.759], [7.056, 9.736, 10.574], [7.267, 3.893, 7.669], [9.726, 9.904, 8.887], [6.467, 4.954, 14.883], [4.418, 3.445, 8.118], [9.18, 8.419, 6.243], [9.658, 9.838, 5.567], [4.358, 3.107, 6.548], [4.987, 6.878, 5.536], [2.139, 1.494, 8.645], [0.262, 7.045, 11.416], [1.559, 10.446, 6.575], [0.488, 10.178, 12.497], [0.732, 6.16, 6.307], [6.57, 6.749, 6.026], [5.001, 7.913, 9.249], [3.713, 6.039, 6.198], [9.44, 8.628, 7.862], [3.912, 6.239, 7.802], [4.257, 2.501, 10.418], [4.373, 9.377, 9.471], [2.555, 3.962, 9.769], [8.556, 4.02, 8.624], [9.779, 0.637, 7.811], [5.883, 1.286, 14.346], [1.66, 7.626, 11.906], [2.232, 6.563, 5.805], [9.769, 1.629, 11.389], [5.204, 5.268, 9.775], [3.351, 2.16, 14.318], [8.33, 3.3, 10.052], [3.144, 8.243, 12.138], [7.074, 5.351, 5.376], [8.817, 5.601, 8.947], [9.464, 4.044, 12.438], [9.993, 3.36, 6.138], [0.45, 5.629, 10.577], [1.836, 1.595, 11.201], [3.708, 4.437, 5.85], [0.475, 10.204, 9.88], [3.584, 1.677, 6.459], [5.403, 6.141, 15.178], [7.146, 3.866, 6.044], [5.614, 3.811, 14.1], [3.424, 9.296, 10.835], [8.378, 10.217, 9.779], [0.521, 0.646, 11.191], [5.812, 2.971, 5.814], [7.223, 4.436, 16.235], [0.77, 6.635, 23.572], [7.774, 6.635, 23.564], [4.273, 0.016, 22.094], [6.023, 2.681, 23.194], [7.773, 0.018, 22.096], [6.023, 4.151, 21.802], [9.525, 6.68, 21.609], [9.522, 2.68, 23.201], [4.659, 2.976, 16.327], [2.417, 1.354, 19.556], [7.584, 5.566, 13.864], [0.74, 9.492, 18.109], [6.024, 6.679, 21.609], [9.524, 4.152, 21.81], [10.27, 10.368, 14.256], [2.608, 10.32, 18.124], [6.318, 8.211, 18.001], [10.279, 7.108, 16.153], [7.774, 5.266, 22.091], [7.769, 3.828, 23.622], [0.81, 5.443, 19.961], [0.773, 5.268, 22.097], [4.298, 4.221, 17.804], [2.997, 3.118, 18.876], [5.795, 3.378, 18.857], [9.336, 1.635, 19.466], [1.032, 4.092, 18.305], [9.618, 8.776, 15.25], [7.631, 1.824, 17.874], [2.52, 1.432, 21.612], [2.522, 9.404, 21.81], [9.719, 6.795, 19.4], [0.996, 7.976, 19.445], [9.659, 3.279, 17.623], [0.771, 0.018, 22.097], [6.025, 1.428, 21.611], [5.866, 6.879, 19.402], [2.519, 6.683, 21.613], [9.652, 6.936, 12.57], [4.273, 5.267, 22.093], [3.076, 8.829, 13.692], [4.275, 6.633, 23.567], [5.382, 5.958, 17.693], [9.522, 9.403, 21.805], [4.274, 3.826, 23.62], [0.673, 2.627, 19.623], [6.024, 9.401, 21.805], [6.135, 1.395, 19.4], [7.793, 0.275, 19.953], [4.282, 5.556, 19.978], [0.772, 1.386, 23.572], [10.03, 0.586, 17.481], [7.672, 3.865, 18.102], [2.523, 2.68, 23.197], [5.502, 0.233, 17.887], [7.771, 9.077, 23.622], [0.77, 9.078, 23.622], [4.052, 8.131, 19.297], [10.258, 5.68, 14.89], [2.619, 6.716, 19.517], [2.522, 7.931, 23.198], [4.274, 9.075, 23.621], [0.773, 3.828, 23.624], [7.781, 5.94, 19.512], [7.773, 1.386, 23.571], [4.266, 0.555, 20.023], [4.272, 1.384, 23.566], [2.523, 4.153, 21.808], [9.522, 1.432, 21.615], [6.023, 7.929, 23.194], [9.522, 7.93, 23.195], [1.52, 2.657, 16.735], [0.14, 1.805, 14.851], [1.718, 10.463, 15.377], [8.175, 3.135, 19.945], [6.59, 8.432, 15.344], [4.087, 8.602, 16.501], [7.567, 9.977, 16.702], [7.501, 2.355, 12.425], [6.414, 7.64, 12.989], [4.263, 9.494, 18.101], [2.545, 5.47, 17.877], [0.653, 0.135, 19.878], [1.98, 1.733, 15.237], [9.316, 5.436, 13.426], [10.33, 2.086, 16.553], [5.542, 7.449, 16.399], [9.455, 8.264, 17.956], [2.718, 8.958, 15.385], [1.465, 8.121, 16.513], [8.327, 0.483, 14.243]]}, "structure_after_r2SCAN": {"cell_angstrom": [10.5, 10.5, 29.0], "elements": "Si Si Si Si O Si O O O O O O O O Si O Si O O O O Si Si O Si O Si Si O Si O Si O O Si O O Si Si O Si O O O Si O Si O O O O O O O O Si O O O Si O O O O O O Si O O O Si O O O O Hf Hf Hf O O Hf O Hf O Hf O O Hf O O Hf Hf O O Hf Hf O O Hf Hf O O O O Hf O O Hf O Hf O O Hf O O O O O O O Hf O O O O Hf Hf O O O O O Hf Hf O O O O O O O O Hf Hf O O O O O O Ac O Ac Al O O Al Al Al Al O Al O O", "tags": "10110101010010101001100110010000001010010001110011011111001011010101111012222222211112211112212111111122111221212121221211121121221112221212222211111111111111111111", "positions_angstrom": [[7.241, 0.898, 13.147], [0.029, 0.477, 6.366], [4.984, 2.389, 14.556], [2.662, 2.325, 9.986], [0.359, 4.674, 5.727], [8.874, 2.778, 11.505], [9.82, 3.483, 7.749], [6.933, 10.186, 12.111], [0.684, 6.24, 7.937], [7.198, 8.116, 10.654], [0.181, 1.954, 5.715], [3.672, 9.9, 8.019], [10.192, 7.721, 10.054], [10.15, 7.222, 5.738], [4.23, 3.978, 9.598], [7.643, 7.976, 5.816], [10.259, 6.271, 9.238], [6.54, 6.491, 7.614], [8.519, 3.264, 5.446], [5.718, 10.257, 9.773], [4.417, 7.148, 12.009], [5.299, 6.483, 8.626], [2.772, 0.63, 7.417], [10.428, 5.716, 17.553], [7.076, 9.678, 10.48], [7.267, 3.893, 7.669], [9.726, 9.904, 8.887], [6.555, 4.796, 14.704], [4.418, 3.445, 8.118], [9.18, 8.419, 6.243], [9.658, 9.838, 5.567], [4.358, 3.107, 6.548], [4.987, 6.878, 5.536], [2.139, 1.494, 8.645], [0.34, 6.974, 11.391], [1.559, 10.446, 6.575], [0.694, 10.056, 12.383], [0.732, 6.16, 6.307], [6.57, 6.749, 6.026], [4.992, 7.92, 9.213], [3.713, 6.039, 6.198], [9.44, 8.628, 7.862], [3.912, 6.239, 7.802], [4.28, 2.508, 10.408], [4.379, 9.376, 9.438], [2.569, 3.97, 9.769], [8.556, 4.02, 8.624], [9.779, 0.637, 7.811], [6.033, 1.14, 14.254], [1.74, 7.523, 11.908], [2.232, 6.563, 5.805], [9.818, 1.47, 11.381], [5.227, 5.263, 9.768], [3.499, 2.001, 14.079], [8.396, 3.242, 10.028], [3.225, 8.187, 12.038], [7.074, 5.351, 5.376], [8.817, 5.601, 8.947], [9.598, 3.88, 12.386], [9.993, 3.36, 6.138], [0.481, 5.567, 10.54], [1.874, 1.592, 11.179], [3.708, 4.437, 5.85], [0.533, 10.148, 9.807], [3.584, 1.677, 6.459], [5.497, 5.987, 15.011], [7.146, 3.866, 6.044], [5.708, 3.671, 13.893], [3.408, 9.285, 10.775], [8.402, 10.251, 9.772], [0.624, 0.574, 11.116], [5.812, 2.971, 5.814], [7.276, 4.255, 16.073], [1.05, 6.586, 23.312], [8.054, 6.585, 23.305], [4.553, -0.033, 21.834], [6.303, 2.631, 22.935], [8.053, -0.032, 21.836], [6.303, 4.102, 21.542], [9.805, 6.63, 21.349], [9.802, 2.631, 22.941], [4.759, 2.831, 16.122], [2.687, 1.302, 19.289], [7.711, 5.38, 13.738], [1.004, 9.471, 17.8], [6.304, 6.629, 21.349], [9.804, 4.102, 21.55], [10.447, 10.328, 14.098], [2.893, 10.251, 17.89], [6.526, 8.196, 17.813], [10.509, 7.03, 15.933], [8.054, 5.216, 21.832], [8.049, 3.779, 23.362], [1.097, 5.407, 19.726], [1.053, 5.218, 21.837], [4.552, 4.166, 17.535], [3.245, 3.081, 18.627], [6.018, 3.323, 18.617], [9.586, 1.585, 19.21], [1.297, 4.038, 18.077], [9.88, 8.729, 15.092], [7.9, 1.786, 17.66], [2.8, 1.382, 21.352], [2.802, 9.355, 21.551], [10.004, 6.786, 19.153], [1.279, 7.943, 19.161], [9.88, 3.264, 17.442], [1.051, -0.031, 21.837], [6.305, 1.379, 21.352], [6.122, 6.844, 19.175], [2.799, 6.633, 21.354], [9.72, 6.83, 12.541], [4.553, 5.217, 21.833], [3.225, 8.825, 13.559], [4.555, 6.584, 23.307], [5.657, 5.914, 17.491], [9.802, 9.353, 21.546], [4.554, 3.776, 23.36], [0.934, 2.577, 19.398], [6.304, 9.351, 21.545], [6.415, 1.359, 19.152], [8.071, 0.193, 19.708], [4.543, 5.514, 19.739], [1.052, 1.336, 23.312], [10.263, 0.575, 17.263], [7.902, 3.855, 17.927], [2.803, 2.63, 22.937], [5.752, 0.208, 17.655], [8.051, 9.027, 23.362], [1.05, 9.028, 23.363], [4.31, 8.09, 19.093], [10.392, 5.514, 14.788], [2.882, 6.674, 19.251], [2.802, 7.881, 22.939], [4.554, 9.026, 23.361], [1.053, 3.779, 23.365], [8.054, 5.856, 19.285], [8.053, 1.336, 23.311], [4.535, 0.516, 19.788], [4.552, 1.334, 23.306], [2.803, 4.103, 21.548], [9.802, 1.382, 21.355], [6.303, 7.879, 22.935], [9.802, 7.88, 22.935], [1.715, 2.61, 16.528], [0.338, 1.767, 14.646], [1.87, 10.388, 15.318], [8.357, 3.028, 19.752], [6.905, 8.21, 15.168], [4.346, 8.536, 16.294], [7.803, 9.892, 16.49], [7.564, 2.233, 12.326], [6.578, 7.457, 12.77], [4.557, 9.429, 17.876], [2.811, 5.419, 17.624], [0.93, 0.083, 19.614], [2.152, 1.653, 15.051], [9.435, 5.288, 13.334], [10.509, 2.085, 16.334], [5.77, 7.333, 16.183], [9.708, 8.233, 17.733], [2.933, 8.898, 15.237], [1.723, 7.996, 16.306], [8.496, 0.396, 14.095]]}, "run_times": ["melt and quench of 2 cells with the learned potential PET-MAD, 64 runs (164 atoms): 2,962 to 7,570 s each on 4 vCPUs (AMD EPYC).", "r²SCAN relaxation, 128 runs (164 atoms): 256 to 1,338 s each on 16 vCPUs (AMD EPYC, Intel Xeon).", "HSE06 single point, 4 runs (164 atoms): 573 to 1,251 s each on 16 vCPUs (AMD EPYC, Intel Xeon)."]}